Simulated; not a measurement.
{"formula": "MgAgSb", "space_group": "P4/nmm", "property": "Bader charges", "method": {"name": "r²SCAN, with Bader's analysis of the density", "program": "our DFT code", "known_error": "In our tests on over 100 crystals, our DFT code's and VASP's mean charges of an element differed by 0.01 e in the median, and by about 0.3 e at most, in perchlorates, where our DFT code's match a calculation with all the electrons."}, "notes": ["A Bader charge is not an oxidation state: in a salt it's usually smaller, and in an alloy it also counts how the atoms share the space.", "Our own script averages the atoms' charges, and gives any maximum of the density on a bond between two like atoms of a non-metal or metalloid to those atoms.", "Electrons between the atoms, as in an electride, count as an atom's unless the density has a maximum there.", "The values leave out spin–orbit coupling.", "The remaining notes are on the crystal's structure and ground state.", "A real form can lie above another if it is made at high pressure or temperature. DFT can also misrank two forms, as r²SCAN puts rutile above anatase, and hcp Co above bcc."], "caution": "The crystal's structure or ground state is in some doubt; see the notes after the results.", "structure": {"origin_choice": 2, "cell": {"a": 4.395, "c": 6.895}, "sites": [["Mg", "2c", 0.25, 0.25, 0.3042], ["Ag", "2a", 0.75, 0.25, 0], ["Sb", "2c", 0.25, 0.25, 0.7214]], "relaxed_in": "r²SCAN", "starting_structure": "a calculated one from the Materials Project"}, "values": {"mean_charges_e": {"Mg": 1.6, "Ag": -0.34, "Sb": -1.26}, "mean_basin_volumes_Å3": {"Mg": 7.1, "Ag": 21.2, "Sb": 38.3}}, "ground_state": {"method": "r²SCAN", "program": "our DFT code", "energy_above_hull_meV_per_atom": 46, "magnetic_order": "none"}, "notes_on_the_results": {"notes": ["The remaining notes are on the crystal's structure and ground state.", "Another structure of this formula, one from the Materials Project in space group F-43m, lies 26 meV per atom below the crystal."]}, "run_times": {"this_property": ["Our DFT code, r²SCAN single point with Bader charges (6 atoms, 640 k-points): 12 s on 4 vCPUs (AMD EPYC)."]}}